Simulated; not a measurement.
{"property": "capture of carriers at a defect's level", "host": "α-quartz SiO₂", "formula": "SiO2", "space_group": "P3_221", "defect": "C on a site of Si", "symbol": "C_Si", "level": "(-1/-2)", "series": ["Capture at the levels of C_Si in α-quartz SiO₂", "Capture at the (-1/-2) level of C_Si in α-quartz SiO₂, alone and with a neighbouring defect", "Capture at the (-1/-2) level of defects on a site of Si in α-quartz SiO₂", "Capture at the (-1/-2) level of C on a cation's site, in several hosts"], "method": "Every value is calculated by DFT, and not measured, in our plane-wave PAW DFT code. Each is under its method's name: the screened hybrid HSE06; DD-r²SCAN, which is r²SCAN with a share of 1/ε∞ = 0.417 of unscreened exact exchange; the middle-range hybrid HISS; or plain r²SCAN, whose gap is too narrow. The cell has 144 sites, on r²SCAN's lattice, with one mean-value k-point and smooth cutoffs centred on 510 eV (HSE06 and HISS) and 540 eV (DD-r²SCAN and r²SCAN). Each charge's start came from a search of many sites, shapes and spins in r²SCAN and HSE06, on an earlier build. HSE06 relaxed those starts. To find two states that a downhill path joins, one charge's structure is then given the other charge and relaxed. Each method relaxed both states at those spins, and followed each along the line through the minima, with closed shells kept unpolarised. Lower electronic states were searched for at both minima's structures, and not at the other points. The points take a looser SCF tolerance than the default, which moved a test's energy by under 0.2 meV. Where the carrier leaves its orbital on the defect, the difference of the two curves is extended as a straight line. Levels have Kumagai and Oba's correction (Phys. Rev. B 89, 195205), and count from that method's own band edges. The ions beyond the cell are added, as a second vibration that a point charge displaces, to the relaxation energies, Huang–Rhys factors, light, barriers and cross-sections. Cross-sections follow Alkauskas, Yan and Van de Walle (Phys. Rev. B 90, 075202), on each method's anharmonic curves. All take HSE06's electron–phonon coupling with the bands within 26 meV of the edge, uncorrected for the cell's charge, and a point charge's Sommerfeld factor at HSE06's harmonic mean mass. That analysis is by our own code. There is no spin–orbit coupling, dispersion term, vibrational entropy or narrowing of the gap by vibrations.", "lab_check": {"result": "This kind missed most of the marks that were set before it was compared with measurements. Only its levels passed. The figures are HSE06's, mostly for Si, Ge and GaN, and no gate oxide or silicon nitride was checked.", "levels": "Passed in HSE06 and DD-r²SCAN, and missed in the other two. 55 of 57 were found, and missed by 0.13 eV on average (10% of the gap), and by up to 0.67. DD-r²SCAN's missed by 0.13, HISS's by 0.18 and r²SCAN's by 0.28. Differences within a host missed by 0.14 eV, which is 90% of their mean size, though those over 0.2 eV had the right sign in 93% of pairs. The only three in oxides (Ga₂O₃ and ZnO) were all about 0.4 eV too shallow (34 to 71% of their depth). HSE06's gaps of GaN and AlN are 8% too narrow, and the other hybrids' 5 to 16% too wide. Oxides' gaps may be further off.", "relaxation_energies": "Missed. 20 were too large by 0.17 eV on average (53% of the measured mean), as an offset and not a factor, and the other hybrids' were larger still. In GaN about 0.07 eV of that comes from how the measured ones are defined. Changes within a host were good to 28%, and those over 0.1 eV had the right sign in 96% of pairs. Ten phonon energies were 37% too low, largely as they leave out the ions beyond the cell.", "light": "Missed. All 16 energies were too low, by 0.45 eV on average (17%; DD-r²SCAN's missed by 12% and HISS's by 11%) and by up to 1.3 in ZnO, though changes over 0.2 eV within a host all had the right sign. Ten widths in GaN were within 11% on average, but their order was unreliable.", "cross_sections": "Missed badly. 30 of 44 got a value. The 16 that release under three times their relaxation energy were off by a median factor of 10, and by up to 10⁵. The other 14 were off by a median factor of about 6,000, and by up to 10¹⁰ or more, nearly all too low, as were all 7 at attractive centres.", "barriers": "Missed. The cross-sections' own had a value for only 11, which missed by 0.02 eV on average, or as much as their size. Of the 16 classical barriers on the curves, 8 were under 0.1 eV, and the rest were 0.12 to 2.3 eV. So a high barrier or a small cross-section here doesn't show that the real capture is slow."}, "known_error": "A random sample, of 69 levels of 25 defects, was repeated in HSE06 in a cell about twice as large, at one k-point. In gaps over 2 eV the levels moved by 0.3% of the gap on average, the relaxation energies by 1.5% of their mean and the barriers by 5% of theirs. In narrower gaps those were 1.3%, 7% and 27%, the last mostly in a few cases. Cross-sections typically moved under twofold, but at worst by over 10⁵ (in Ge). By the later, fuller set of those repeats, about one in nine distances between the minima, and one in seven Huang–Rhys factors, moved by 10% or more. Searching 26 crossings in all coordinates changed their barriers by about 20% of their mean, and lowered 5 by over 0.1 eV. In a small cell, VASP's HSE06 repeated 172 sums of the two relaxation energies to 0.3% of their mean in the wider gaps, and to 0.5% in the narrower. In one more it ended in another electronic state, and was 55% higher. A barrier that rests on an extended curve is rough. Searching 61 defects again, with three times the random moves, found a lower state at 7 of their 183 stable charges (4%).", "definitions": "Q is the mass-weighted distance along the straight line from the higher charge's minimum (x = 0) to the lower's (x = 1). A charge's relaxation energy is its energy at the other's structure above its own minimum. Its phonon energy is from the cell's curvature along Q about that minimum, and its Huang–Rhys factor counts the phonons in its relaxation. A barrier on the curves is the least classical energy at which the two states meet, with the carrier at its band's edge. Tunnelling or a crossing off the line can make a real activation energy far lower, and a repulsive centre's field adds to it. Marcus's is (released − λ)²/4λ, for the mean relaxation energy λ, where the two are within twofold. A capture is inverted if it releases more than the final charge's relaxation energy. Light's energies are vertical ones, between the level and that band's edge. They're given where they lie in the gap and both charges keep the carrier on the defect, and don't show that it glows. A width is at half height, for a Gaussian. It takes one vibration along the line for all those in the cell, and so is narrower than they would give wherever soft and stiff ones both take part. A cross-section is for direct capture by many phonons alone, into one final structure, and is the coefficient over √(3kT/m), with the density-of-states mass. It leaves out capture through excited or hydrogen-like states, other vibrations, Auger capture and light, so a real one can be far larger. The carrier is taken to be in its band, though many oxides trap holes by themselves. A host's atom between the sites, with an empty site beside it, has sometimes just swung aside by about 1 Å, with its bonds whole. A small v is a vacancy.", "notes_with_values_in_HSE06_unless_they_name_another_method": ["Some of these results are doubtful; see the notes after them."], "band_gap_eV": {"HSE06": 7.82, "DD-r²SCAN": 10.58, "HISS": 8.97, "r²SCAN": 6.61}, "level_above_valence_band_eV": {"HSE06": 7.35, "DD-r²SCAN": 9.3, "HISS": 8.22, "r²SCAN": 6.42}, "distance_between_the_minima_u½Å": {"HSE06": 3.85, "DD-r²SCAN": 3.31, "HISS": 3.48, "r²SCAN": 4.08}, "longest_move_of_an_atom_Å": {"HSE06": 0.42, "DD-r²SCAN": 0.34, "HISS": 0.35, "r²SCAN": 0.45}, "part_of_each_relaxation_energy_from_ions_beyond_the_cell_eV": 0.33, "states": [{"charge": -1, "net_spin_μB": 1, "structure_in_HSE06": "One C lies between the sites, with 3 O at 1.33 to 1.36 Å. A 4-fold site of Si is empty, 1.08 Å from the C.", "relaxation_energy_eV": {"HSE06": 2.1, "DD-r²SCAN": 2.21, "HISS": 2.19, "r²SCAN": 2.05}, "phonon_energy_meV": {"HSE06": 30, "DD-r²SCAN": 35, "HISS": 33, "r²SCAN": 29}, "Huang_Rhys_factor": {"HSE06": 61.0, "DD-r²SCAN": 56.0, "HISS": 58.0, "r²SCAN": 62.0}}, {"charge": -2, "net_spin_μB": 0, "structure_in_HSE06": "One C lies between the sites, with 3 O at 1.41 to 1.47 Å. A 4-fold site of Si is empty, 1.41 Å from the C.", "relaxation_energy_eV": {"HSE06": 1.92, "DD-r²SCAN": 2.16, "HISS": 2.12, "r²SCAN": 1.73}, "phonon_energy_meV": {"HSE06": 36, "DD-r²SCAN": 41, "HISS": 39, "r²SCAN": 34}, "Huang_Rhys_factor": {"HSE06": 47.0, "DD-r²SCAN": 47.0, "HISS": 48.0, "r²SCAN": 44.0}}], "electron_capture": {"reaction": "C_Si(-1) + e⁻ → C_Si(-2)", "centre": "repulsive", "energy_released_eV": {"HSE06": 0.47, "DD-r²SCAN": 1.28, "HISS": 0.75, "r²SCAN": 0.19}, "Marcus's_barrier_eV": {"HSE06": 0.29, "DD-r²SCAN": 0.09, "HISS": 0.23, "r²SCAN": 0.38}, "absorbed_light_that_frees_the_carrier_eV": {"HSE06": 2.57, "DD-r²SCAN": 3.49, "HISS": 2.94, "r²SCAN": 2.24}, "doubts_on_the_cross_section": "With the coupling at C_Si(-1) instead, HSE06 gives 2e-22 cm². A point charge overstates the repulsion of so heavy or weakly screened a carrier.", "direct_multiphonon_cross_section_at_300_K_cm²": {"HSE06": 1.4e-23, "DD-r²SCAN": 6.1e-20, "HISS": 3.1e-22, "r²SCAN": "under 1e-24"}, "its_range_among_the_hybrids_in_decades": 3.6, "in_HSE06": {"coupling_eV_per_u½Å": 0.07, "coupling_taken_at": "C_Si(-2)", "Sommerfeld_factor_at_300_K": 3.5e-05, "coefficient_at_300_K_cm³_per_s": 2.4e-16, "cross_section_cm²": {"150 K": "under 1e-24", "450 K": 1.4e-21}, "its_activation_energy_near_300_K_eV": 0.33}}, "hole_capture": {"reaction": "C_Si(-2) + h⁺ → C_Si(-1)", "centre": "attractive", "energy_released_eV": {"HSE06": 7.35, "DD-r²SCAN": 9.3, "HISS": 8.22, "r²SCAN": 6.42}, "barrier_rests_on_an_extended_curve_in": "HSE06, DD-r²SCAN, HISS and r²SCAN", "barrier_on_the_curves_eV": {"HSE06": "over 2.5", "DD-r²SCAN": "over 2.5", "HISS": "over 2.5", "r²SCAN": "over 2.5"}, "Marcus's_barrier_eV": {"HSE06": "over 2.5", "DD-r²SCAN": "over 2.5", "HISS": "over 2.5", "r²SCAN": "over 2.5"}, "emitted_light_eV": {"HSE06": 5.25, "DD-r²SCAN": 7.09, "HISS": 6.04, "r²SCAN": 4.37}, "its_width_at_0_K_eV": {"HSE06": 0.73, "DD-r²SCAN": 0.79, "HISS": 0.77, "r²SCAN": 0.69}, "doubts_on_the_cross_section": "In HSE06 the capture releases over three times its relaxation energy, where one vibration gives far too little, and other routes usually take over. An attractive centre often captures much faster through its hydrogen-like states.", "direct_multiphonon_cross_section_at_300_K_cm²": {"HSE06": "under 1e-24", "DD-r²SCAN": "under 1e-24", "HISS": "under 1e-24", "r²SCAN": "under 1e-24"}, "in_HSE06": {"coupling_eV_per_u½Å": 0.01, "coupling_taken_at": "C_Si(-1)", "Sommerfeld_factor_at_300_K": 130.0}}, "agreement_between_methods": {"the_level_lies": {"in the gap's upper half": "HSE06, DD-r²SCAN, HISS and r²SCAN"}, "the_lower_barrier_on_the_curves_is": {"the electron's": "HSE06, DD-r²SCAN, HISS and r²SCAN"}, "the_electron's_capture_is": {"not inverted": "HSE06, DD-r²SCAN, HISS and r²SCAN"}, "the_hole's_capture_is": {"inverted": "HSE06, DD-r²SCAN, HISS and r²SCAN"}, "range_of_λ_among_the_hybrids_as_percent_of_its_mean": 8}, "atoms_in_HSE06": {"orbital_that_takes_the_carrier": "By Löwdin's projections at x = 0.5 and one k-point, which can make like atoms differ, it has 64% on C1 (mostly p), 8% on O3 (mostly p), 8% on O2 (mostly p) and 8% on O1 (mostly p), and 1% on the half of the atoms that is furthest from the defect.", "bonds_and_near_distances_that_change_most_Å_from_-1_to_-2": ["O2–C1 1.361 → 1.472", "O3–C1 1.362 → 1.471", "O1–C1 1.331 → 1.415", "Si3–O1 1.604 → 1.552", "Si1–O2 1.631 → 1.590", "O3–Si2 1.627 → 1.588"], "columns": "atom | place at x = 0, in Å from the defect's middle | move to x = 1, in Å | moments at x = 0 and 1, in μB | Bader charges likewise", "nearest_atoms": ["C1 | -0.47 -0.15 -0.22 | -0.24 -0.12 -0.20 | 0.55 0.00 | 1.81 1.09", "O1 | 0.20 -1.07 -0.91 | 0.24 0.10 0.08 | 0.11 0.00 | -1.48 -1.50", "O2 | -0.59 -0.39 1.11 | -0.07 -0.02 -0.07 | 0.11 0.00 | -1.42 -1.43", "O3 | -0.19 1.15 -0.53 | -0.13 -0.01 -0.05 | 0.12 0.00 | -1.42 -1.43", "O4 | 2.30 0.21 0.52 | 0.20 0.36 0.05 | 0.00 0.00 | -1.61 -1.60", "Si1 | -1.97 -0.14 1.95 | 0.01 0.00 -0.03 | 0.02 0.00 | 3.34 3.33", "Si2 | -1.02 2.04 -1.61 | -0.08 0.00 -0.02 | 0.02 0.00 | 3.34 3.33", "Si3 | 1.37 -2.02 -1.45 | -0.02 -0.01 -0.05 | 0.03 0.00 | 3.36 3.35"]}, "curves_in_HSE06": {"columns": "x | Q in u½Å | the cell's energy in eV above its own minimum, of C_Si(-1) | of C_Si(-2). Brackets mark a point that the curve leaves out, as one charge's electrons are changing their state there or before it, and a dash one that wasn't obtained.", "points": ["-1.23 | -4.75 | 2.598 | (5.035)", "-0.91 | -3.53 | 1.408 | (3.874)", "-0.61 | -2.35 | 0.610 | (2.974)", "-0.29 | -1.13 | 0.138 | (2.226)", "0.00 | 0.00 | 0.000 | 1.586", "0.25 | 0.96 | 0.101 | 1.028", "0.50 | 1.93 | 0.414 | 0.509", "0.75 | 2.89 | 0.963 | 0.137", "1.00 | 3.85 | 1.766 | 0.000", "1.26 | 4.84 | 2.826 | 0.155", "1.50 | 5.79 | 3.970 | 0.600", "1.77 | 6.80 | (5.240) | 1.391", "2.05 | 7.91 | – | 2.584"]}, "host_crystal": {"primitive_cell_Å": ["4.9192 0.0000 0.0000", "-2.4596 4.2602 0.0000", "0.0000 0.0000 5.4160"], "supercell_matrix": [[-2, 1, 0], [-2, -3, 0], [2, 1, 2]], "nearest_image_Å": 13, "means_over_directions_in_r²SCAN": {"optical_permittivity": 2.4, "static_permittivity": 4.5, "mean_longitudinal_optical_phonon_meV": 124}, "masses_of_one_band_and_valley_in_HSE06": {"electron": {"density_of_states": 0.49, "harmonic_mean": 0.49}, "hole": {"density_of_states": 4.2, "harmonic_mean": 3.0}}}, "notes_on_the_results": {"notes_with_values_in_HSE06_unless_they_name_another_method": ["In C_Si(-1), C has left its site.", "C_Si(-1) is never the lowest charge (a negative U), by at least 0.26 eV: 0 and -2 are equal at 7.61 eV from the valence band's edge.", "In C_Si(-2), C has left its site.", "The search for starts, in HSE06 or r²SCAN, met a state well under its own lowest C_Si(-2), at this charge or another, in which the host had rearranged further or another defect had formed. That state wasn't taken as a start.", "At the other charge's structure C_Si(-2) has a lower electronic state than the one whose values are given: by 0.07 eV in HSE06 (net spin 0 μB) and 0.08 eV in r²SCAN (net spin 0 μB).", "A level that involves a strongly relaxed state can depend on the cell. "]}, "run_times": ["HSE06 relaxation and search for lower electronic states in our DFT code, 3 runs (144 atoms): 15 to 20 s each on one H200.", "HSE06 in our DFT code: both charges' relaxations, the points of both curves, and the searches for lower electronic states (144 atoms): 106 s on one H200.", "HSE06 relaxation of the perfect supercell, and band edges in the primitive cell, in our DFT code (144 atoms): 15 s on one H200.", "HSE06 electron–phonon couplings with the band edges in our DFT code (144 atoms): 117 s on one H200.", "DD-r²SCAN in our DFT code: both charges' relaxations, the points of both curves, and the searches for lower electronic states (144 atoms): 173 s on one H200.", "DD-r²SCAN relaxation of the perfect supercell, and band edges in the primitive cell, in our DFT code (144 atoms): 14 s on one H200.", "HISS in our DFT code: both charges' relaxations, the points of both curves, and the searches for lower electronic states (144 atoms): 202 s on one H200.", "HISS relaxation of the perfect supercell, and band edges in the primitive cell, in our DFT code (144 atoms): 24 s on one H200.", "r²SCAN in our DFT code: both charges' relaxations, the points of both curves, and the searches for lower electronic states (144 atoms): 299 s on 32 vCPUs (AMD EPYC).", "r²SCAN relaxation of the perfect supercell, and band edges in the primitive cell, in our DFT code (144 atoms): 10 s on 32 vCPUs (AMD EPYC)."]}